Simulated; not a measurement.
{"series": "Guests put into the same voids of amorphous Zr₄₁Si₁₁N₄₈, in which only the guest changes", "guest": "Nb", "host": "amorphous Zr₄₁Si₁₁N₄₈", "what": "One extra Nb atom, put in turn into each cell's roomiest void and the roomiest that lies 4.5 Å or more from that, and the lowest way that was found out of the place in which it comes to rest. That can be the site of a host atom, which it has pushed away. These are single hops, often uphill or with neighbours moving too, and not a path across the film.", "method": "Plane-wave PAW DFT in our DFT code, in neutral cells at the host's own lattice, with a Gaussian smearing of 0.1 eV and no vibrational terms. r²SCAN relaxed the atoms to about 0.025 eV/Å, and ran climbing-image elastic bands to 0.06, at the one k-point (¼, ¼, ¼) and without the program's default test that a top has only one unstable direction. Its energies are single points with a search for lower electronic states, on a shifted 2×2×2 mesh, with a smooth cutoff centred on 510 eV, and are extrapolated to no smearing. PBEsol and RPBE have the same structures, scaled to the host's volume in that functional, with no relaxation or search of their own, so a very low barrier can come out negative. They start from r²SCAN's state, or for a foreign guest from V to Ni afresh, with a moment on it.", "search": "The learned potential PET-MAD-S 1.6 let the guest fall, up to six times, to any lower state that it found within 2 Å or behind a barrier under 0.3 eV. It then pulled it in up to 16 directions until it rested in a well 2 Å or more away, and relaxed up to six of those paths. r²SCAN ran up to four of the lowest. From r²SCAN's start, another learned potential then made bands to up to 32 points around the guest, and r²SCAN ran up to three of the lowest. Where r²SCAN met a lower start, both searches proposed again from there, for up to six rounds in all. r²SCAN's lowest band from the last start that moves the guest 1.8 Å or more is given, with any that ends in a well preferred.", "definitions": "The solution energy is the cell's with the guest, less the host's and that of an atom of the guest's element. Where the host relaxed to a lower state once the guest was taken out, that state is the reference (host_settled_by_eV). The barrier is the path's top over its start, and the top over the element is the sum of those two. Any settling of the glass along the path counts in its top and end. Where the guest's resting place includes the chief moves of a still lower state, which the same cell reached once a guest was taken out in another run, that one is the reference (host_settled_in_another_run_by_eV). An element's reference is its crystal, relaxed in each functional: body-centred cubic Nb. A rate is (kT/h) exp(−barrier/kT), with that prefactor assumed, for a guest that is already at the start. It ignores the hop back, and so is no rate of diffusion. Neighbours lie within 0.45 Å of the sum of the two covalent radii. Charges and volumes are Bader's, and are null where the program warned of unstable basins at or beside the guest, and for Be, whose charges proved erratic. Moments are Hirshfeld's, and in a host that is otherwise no magnet a small one on the cell alone may be an artefact. atoms_near lists those within 3.6 Å of the guest, by their x, y and z from it in Å. band is at the one k-point, and gives each image's distance of the guest from its start in Å, and its energy in eV. Of the other bands, an unfinished one was usually stopped as too high, so its top is no saddle, and one to no well ends under 0.05 eV below its top. band's_warnings are the program's own codes. estimated_change_at_a_relaxed_volume_eV comes from the pressures and the bulk modulus, and isn't included in any value.", "lab_check": "This missed its check. It rests on three loose measurements of Cu's activation energy, with a mark of 25% on average. The last probably includes the energy of solution, and our mean top over the element is 58% under it. We found no value that we could use for amorphous Ta–N, Ta–Si–N, Ti–Si–N, W–N or a carbide. In 32 scored cases in metallic glasses the same barrier was on average 53% off, and too low in all. So these single hops' barriers and rates shouldn't be taken for those of long-range diffusion. No solution energy was checked.", "known_errors": "Sites differ, so in nitrides and carbides a case's mean solution energy has a standard error of about 0.24 eV (34% of its typical size), and its mean barrier one of 0.23 eV (18%). In other hosts those are 0.16 eV (26%) and 0.18 eV (16%). A missed path leaves a barrier too high, and a missed site leaves a solution energy too high and usually its barrier too low. A settling of the glass that no run exposed counts as binding, and leaves a solution energy too low. The later rounds of the search lowered the first round's top by over 0.1 eV in 161 of 791 voids. In 5% of hops the motion across the top is chiefly the host's, so the barrier of the guest's own step may differ. In 15 cases, a search twice as hard from another seed moved 90 solution energies by a mean of 0.24 eV (31% of their mean size): 22 down and 14 up by over 0.1 eV, and at worst by 2.0. It moved 88 barriers by a mean of 0.29 eV (22% of their mean size): 22 down and 24 up by over 0.1 eV, and at worst by 2.5. It moved those 15 cases' mean barriers by a mean of 0.16 eV (12% of their mean size). Going from the one k-point to the mesh moved 1309 barriers of voids and vacancies by a mean of 0.05 eV (5% of their mean size), and a 3×3×3 mesh then moved 16 voids' barriers by a mean of 0.02 eV (1% of their mean size). VASP's r²SCAN, on the same structures, differed from 23 barriers by a mean of 0.005 eV (0.5% of their mean size). The test of a top's order left 13 voids' barriers unchanged, 12 of them in metallic glasses. Three more, in trial cells of nitrides, gave no comparison, as the repeat found a lower start. No larger cell was tried.", "the_host": {"cells": "3 periodic cells with no surface, chosen from four or five for a low energy and no strong Bragg peak, though so small a cell can be partly ordered or demixed. Learned potentials quenched them from the melt (NEP89, under 1 GPa, at about 100 and 500 K/ps; PET-MAD-S 1.6 at about 200 K/ps), with springs to keep hot anions from pairing. The learned PET-MAD-S 1.6 annealed each briefly and kept whichever of 430 or more local disturbances, swaps of unlike atoms among them, lowered it, and r²SCAN relaxed it to about zero stress. Such a glass can still settle further, and a deposited film can be more porous, less pure or crystalline.", "atoms_in_a_cell": {"N": 54, "Si": 12, "Zr": 46}, "in_r²SCAN_without_spin": {"density_g_cm3": 5.44, "one_cell's_rough_bulk_modulus_GPa": 140, "states_at_the_Fermi_level_per_eV_and_atom": 0.15}}, "over_the_voids": {"solution_energy_eV": {"count": 6, "mean": {"r²SCAN": 0.45, "PBEsol": -0.1, "RPBE": 0.5}, "r²SCAN's_range": [-0.4, 1.63], "r²SCAN's_standard_error": 0.33, "methods'_agreement_beyond_0.05_eV": {"on_each_member's_sign": {"agree": 3, "disagree": 2, "too_close_to_tell": 1}, "on_each_pair's_order": {"agree": 13, "disagree": 1, "too_close_to_tell": 1}}}, "barrier_eV": {"count": 6, "mean": {"r²SCAN": 1.17, "PBEsol": 1.08, "RPBE": 1.08}, "r²SCAN's_range": [0.8], "r²SCAN's_standard_error": 0.13, "methods'_agreement_beyond_0.05_eV": {"on_each_member's_sign": {"agree": 6, "disagree": 0}, "on_each_pair's_order": {"agree": 11, "disagree": 3, "too_close_to_tell": 1}}}, "top_over_the_element_eV": {"count": 6, "mean": {"r²SCAN": 1.62, "PBEsol": 0.98, "RPBE": 1.57}, "r²SCAN's_range": [0.4, 2.57], "r²SCAN's_standard_error": 0.32, "methods'_agreement_beyond_0.05_eV": {"on_each_member's_sign": {"agree": 5, "disagree": 1}, "on_each_pair's_order": {"agree": 14, "disagree": 0, "too_close_to_tell": 1}}}}, "voids": [{"cell": 1, "solution_energy_eV": {"r²SCAN": 1.63, "PBEsol": 0.98, "RPBE": 1.71}, "barrier_eV": {"r²SCAN": 0.94, "PBEsol": 0.95, "RPBE": 0.84}, "top_over_the_element_eV": {"r²SCAN": 2.57, "PBEsol": 1.93, "RPBE": 2.55}, "end_over_start_eV": {"r²SCAN": 0.63, "PBEsol": 0.79, "RPBE": 0.59}, "log10_of_the_hop's_rate_per_s": {"100 °C": {"r²SCAN": 0.2, "PBEsol": 0.1, "RPBE": 1.5, "spread": 1.4}, "400 °C": {"r²SCAN": 6.1, "PBEsol": 6.1, "RPBE": 6.9, "spread": 0.8}}, "in_r²SCAN": {"start's_distance_from_the_void_Å": 0.8, "at_the_start": {"neighbours": {"N": {"count": 5, "shortest_Å": 2.19, "mean_Å": 2.27}, "Zr": {"count": 8, "shortest_Å": 2.74, "mean_Å": 3.04}}, "charge_e": 1.02, "volume_Å³": 17.5, "moment_μB": 0.3, "cell's_moment_μB": 0.6, "moment's_size_in_each_method_μB": {"r²SCAN": 0.3, "PBEsol": 0.0, "RPBE": 0.3}}, "host_atoms_displaced_over_1_Å_at_the_start": {}, "rise_in_the_cell's_pressure_on_insertion_GPa": 0.31, "estimated_change_at_a_relaxed_volume_eV": {"solution_energy": 0.0, "barrier": 0.0}, "at_the_top": {"neighbours": {"N": {"count": 4, "shortest_Å": 2.14, "mean_Å": 2.36}, "Si": {"count": 1, "shortest_Å": 3.07, "mean_Å": 3.07}, "Zr": {"count": 8, "shortest_Å": 2.84, "mean_Å": 3.22}}, "charge_e": 0.95, "volume_Å³": 18.2, "moment_μB": 0.0, "atoms_near": "N -0.17 -1.71 1.28; N -2.21 0.68 0.18; N 2.48 0.09 -0.16; N 0.69 -1.98 -1.39; Zr 1.90 -1.89 0.93; Zr -2.11 -0.80 1.74; Zr -1.19 2.56 0.62; Zr 1.97 -0.46 -2.17; Si -0.36 1.02 2.88; N 1.04 2.96 0.17; Zr -0.89 -3.19 -0.28; Zr -2.59 0.88 -1.90; N -1.38 2.71 -1.61"}, "moving_most_across_the_top": "the guest", "at_the_end": {"neighbours": {"N": {"count": 4, "shortest_Å": 2.3, "mean_Å": 2.38}, "Si": {"count": 1, "shortest_Å": 2.63, "mean_Å": 2.63}, "Zr": {"count": 8, "shortest_Å": 2.7, "mean_Å": 3.27}}, "charge_e": 1.01, "volume_Å³": 17.5, "moment_μB": 0.0}, "jump_Å": 2.09, "neighbours_left_behind": 5, "other_atoms_that_moved_over_1_Å": [], "band": [[0.0, 0.0], [0.1, 0.2], [0.5, 0.65], [0.9, 0.78], [1.1, 0.7], [1.6, 0.93], [1.9, 0.73], [2.1, 0.58]], "other_bands'_tops_eV": ["0.93", "1.19 (unfinished)", "1.19 (unfinished)"], "moved_with_spin": false, "rise_in_the_cell's_pressure_from_start_to_top_GPa": -0.08}}, {"cell": 1, "solution_energy_eV": {"r²SCAN": 1.29, "PBEsol": 0.98, "RPBE": 1.37}, "barrier_eV": {"r²SCAN": 0.99, "PBEsol": 0.46, "RPBE": 0.91}, "top_over_the_element_eV": {"r²SCAN": 2.29, "PBEsol": 1.44, "RPBE": 2.28}, "end_over_start_eV": {"r²SCAN": 0.28, "PBEsol": -0.09, "RPBE": 0.07}, "log10_of_the_hop's_rate_per_s": {"100 °C": {"r²SCAN": -0.5, "PBEsol": 6.7, "RPBE": 0.7, "spread": 7.2}, "400 °C": {"r²SCAN": 5.7, "PBEsol": 9.7, "RPBE": 6.4, "spread": 4.0}}, "host_settled_by_eV": {"r²SCAN": 0.08}, "in_r²SCAN": {"start's_distance_from_the_void_Å": 1.9, "at_the_start": {"neighbours": {"N": {"count": 3, "shortest_Å": 2.07, "mean_Å": 2.19}, "Si": {"count": 2, "shortest_Å": 2.47, "mean_Å": 2.63}, "Zr": {"count": 6, "shortest_Å": 2.78, "mean_Å": 3.16}}, "charge_e": 0.83, "volume_Å³": 18.1, "moment_μB": 0.0, "atoms_near": "N 1.64 0.95 0.84; N 0.49 -1.37 -1.70; N -1.82 0.03 -1.37; Si -1.28 -0.90 1.92; Zr 2.58 -0.74 -0.71; Si -0.72 -0.55 -2.65; Zr -1.55 -2.40 -0.55; Zr -0.02 2.44 1.60; Zr -2.73 1.29 0.25; N 2.47 -2.14 0.73; Zr 0.90 -2.76 2.06"}, "host_atoms_displaced_over_1_Å_at_the_start": {"Zr": 1}, "rise_in_the_cell's_pressure_on_insertion_GPa": 0.86, "estimated_change_at_a_relaxed_volume_eV": {"solution_energy": -0.03, "barrier": 0.03}, "at_the_top": {"neighbours": {"N": {"count": 4, "shortest_Å": 2.08, "mean_Å": 2.29}, "Si": {"count": 1, "shortest_Å": 2.42, "mean_Å": 2.42}, "Zr": {"count": 8, "shortest_Å": 2.79, "mean_Å": 3.32}}, "charge_e": 1.19, "volume_Å³": 16.4, "moment_μB": 0.0, "atoms_near": "N 1.91 0.69 -0.45; N -1.42 1.66 0.43; N -0.89 -0.24 -2.05; Si -0.93 -1.90 1.18; N 1.00 1.22 2.06; Zr 0.58 2.66 0.62; Zr -2.62 0.96 -1.15; Zr 2.50 -1.00 -1.76; Zr -0.99 -2.67 -1.77; Zr -2.75 0.31 2.01; Zr 2.96 0.57 1.61; Zr 1.50 -3.22 0.59"}, "moving_most_across_the_top": "the guest", "at_the_end": {"neighbours": {"N": {"count": 3, "shortest_Å": 2.0, "mean_Å": 2.15}, "Si": {"count": 1, "shortest_Å": 2.42, "mean_Å": 2.42}, "Zr": {"count": 7, "shortest_Å": 2.7, "mean_Å": 3.14}}, "charge_e": 0.83, "volume_Å³": 18.9, "moment_μB": 0.0}, "jump_Å": 2.19, "neighbours_left_behind": 5, "other_atoms_that_moved_over_1_Å": ["Zr 1.1"], "band": [[0.0, 0.0], [0.3, 0.51], [0.8, 0.84], [0.9, 0.64], [0.9, 0.27], [1.2, 0.75], [1.5, 1.02], [1.9, 0.86], [2.0, 0.84], [2.1, 0.45], [2.2, 0.25]], "other_bands'_tops_eV": ["1.06", "1.52 (unfinished)", "1.56 (unfinished)", "1.63 (unfinished)"], "moved_with_spin": false, "rise_in_the_cell's_pressure_from_start_to_top_GPa": -1.01}}, {"cell": 2, "solution_energy_eV": {"r²SCAN": 0.11, "PBEsol": -0.36, "RPBE": 0.2}, "barrier_eV": {"PBEsol": 1.52, "RPBE": 1.46}, "top_over_the_element_eV": {"PBEsol": 1.16, "RPBE": 1.66}, "end_over_start_eV": {"PBEsol": 0.67, "RPBE": 0.59}, "log10_of_the_hop's_rate_per_s": {"100 °C": {"r²SCAN": -9.8, "PBEsol": -7.7, "RPBE": -6.8, "spread": 3.0}, "400 °C": {"r²SCAN": 0.6, "PBEsol": 1.7, "RPBE": 2.2, "spread": 1.6}}, "in_r²SCAN": {"start's_distance_from_the_void_Å": 0.7, "at_the_start": {"neighbours": {"N": {"count": 3, "shortest_Å": 2.13, "mean_Å": 2.2}, "Si": {"count": 2, "shortest_Å": 2.5, "mean_Å": 2.58}, "Zr": {"count": 7, "shortest_Å": 2.83, "mean_Å": 3.3}}, "charge_e": 1.28, "volume_Å³": 15.5, "moment_μB": 0.0, "cell's_moment_μB": 0.3, "atoms_near": "N -1.74 0.21 -1.21; N -1.01 -0.86 1.71; N -0.26 -2.15 -0.77; Si 2.17 -1.14 -0.48; Si 1.17 2.26 -0.76; Zr -2.23 -1.74 0.01; Zr -2.18 2.04 -0.14; Zr 0.08 0.05 3.35; Zr -0.66 1.43 -2.99; N 2.38 -0.39 2.50; Zr 0.56 -2.24 -2.62; Zr 3.16 1.22 0.86; Zr 2.44 0.57 -2.52"}, "host_atoms_displaced_over_1_Å_at_the_start": {}, "rise_in_the_cell's_pressure_on_insertion_GPa": 0.3, "estimated_change_at_a_relaxed_volume_eV": {"solution_energy": 0.0, "barrier": -0.01}, "at_the_top": {"neighbours": {"N": {"count": 4, "shortest_Å": 2.09, "mean_Å": 2.23}, "Si": {"count": 2, "shortest_Å": 2.44, "mean_Å": 2.65}, "Zr": {"count": 7, "shortest_Å": 2.69, "mean_Å": 3.32}}, "charge_e": 1.51, "volume_Å³": 14.3, "moment_μB": 0.0}, "moving_most_across_the_top": "the guest", "at_the_end": {"neighbours": {"N": {"count": 4, "shortest_Å": 2.11, "mean_Å": 2.21}, "Si": {"count": 2, "shortest_Å": 2.43, "mean_Å": 2.47}, "Zr": {"count": 7, "shortest_Å": 2.82, "mean_Å": 3.27}}, "charge_e": 1.35, "volume_Å³": 14.8, "moment_μB": 0.0}, "jump_Å": 1.83, "neighbours_left_behind": 5, "other_atoms_that_moved_over_1_Å": [], "band": [[0.0, 0.0], [0.1, 0.14], [0.3, 0.77], [0.7, 1.29], [1.1, 1.6], [1.4, 1.33], [1.6, 0.92], [1.7, 0.72], [1.8, 0.6]], "other_bands'_tops_eV": ["1.67", "1.77", "2.27 (unfinished)", "2.27 (unfinished)", "2.74 (unfinished)"], "moved_with_spin": false, "rise_in_the_cell's_pressure_from_start_to_top_GPa": 0.42}}, {"cell": 2, "solution_energy_eV": {"r²SCAN": 0.22, "PBEsol": -0.36, "RPBE": 0.12}, "barrier_eV": {"r²SCAN": 1.26, "PBEsol": 1.56, "RPBE": 1.29}, "top_over_the_element_eV": {"r²SCAN": 1.48, "PBEsol": 1.2}, "end_over_start_eV": {"r²SCAN": 0.19, "PBEsol": 0.56, "RPBE": 0.26}, "log10_of_the_hop's_rate_per_s": {"100 °C": {"r²SCAN": -4.2, "PBEsol": -8.2, "RPBE": -4.5, "spread": 4.0}, "400 °C": {"r²SCAN": 3.7, "PBEsol": 1.5, "RPBE": 3.5, "spread": 2.2}}, "in_r²SCAN": {"start's_distance_from_the_void_Å": 1.7, "at_the_start": {"neighbours": {"N": {"count": 4, "shortest_Å": 1.99, "mean_Å": 2.19}, "Si": {"count": 1, "shortest_Å": 2.69, "mean_Å": 2.69}, "Zr": {"count": 6, "shortest_Å": 2.93, "mean_Å": 3.21}}, "charge_e": 1.55, "volume_Å³": 14.8, "moment_μB": 0.0, "atoms_near": "N -0.74 -0.74 -1.69; N 1.03 1.60 -0.70; N -1.76 0.84 0.96; N -0.93 -2.27 0.77; Si 0.80 -0.68 2.47; Zr 0.05 -2.71 -1.13; Zr -2.79 -0.48 -1.07; Zr -0.03 1.88 2.41; Zr -1.61 2.60 -0.52; Zr -2.20 -1.18 2.18; Si 2.01 1.45 -2.32; Si 1.45 3.17 0.03; N 0.01 3.41 0.96"}, "host_atoms_displaced_over_1_Å_at_the_start": {"Si": 1}, "rise_in_the_cell's_pressure_on_insertion_GPa": 0.7, "estimated_change_at_a_relaxed_volume_eV": {"solution_energy": -0.02, "barrier": -0.03}, "at_the_top": {"neighbours": {"N": {"count": 3, "shortest_Å": 1.93, "mean_Å": 2.1}, "Si": {"count": 2, "shortest_Å": 2.72, "mean_Å": 2.9}, "Zr": {"count": 7, "shortest_Å": 2.93, "mean_Å": 3.43}}, "charge_e": 1.66, "volume_Å³": 14.9, "moment_μB": 0.5, "cell's_moment_μB": 0.9, "moment's_size_in_each_method_μB": {"r²SCAN": 0.5, "PBEsol": 0.1, "RPBE": 0.4}, "atoms_near": "N -1.52 -0.35 -1.14; N 0.73 1.81 -0.40; N 0.74 -2.25 0.17; Si -0.23 -0.45 2.67; Zr -1.17 -2.54 -0.84; N 2.95 -0.48 -0.32; Si 1.21 1.78 -2.21; Zr 2.21 -1.46 1.61; Zr 2.06 -1.99 -1.71; N 0.23 -1.72 -2.86; N -2.15 -2.32 1.14; N -2.88 1.22 1.40; Zr -1.12 2.03 2.58; Si 0.58 3.41 0.32; Zr 3.10 1.49 0.76"}, "moving_most_across_the_top": "the guest", "at_the_end": {"neighbours": {"N": {"count": 3, "shortest_Å": 1.91, "mean_Å": 2.14}, "Si": {"count": 2, "shortest_Å": 2.52, "mean_Å": 2.52}, "Zr": {"count": 6, "shortest_Å": 3.13, "mean_Å": 3.4}}, "charge_e": 1.53, "volume_Å³": 16.2, "moment_μB": 0.3, "cell's_moment_μB": 0.6, "moment's_size_in_each_method_μB": {"r²SCAN": 0.3, "PBEsol": 0.0, "RPBE": 0.0}}, "jump_Å": 2.11, "neighbours_left_behind": 6, "other_atoms_that_moved_over_1_Å": [], "band": [[0.0, 0.0], [0.2, 0.27], [0.4, 0.6], [0.7, 1.12], [1.1], [1.6, 1.35], [1.8, 0.96], [1.9, 1.0], [2.0, 0.53], [2.0, 0.43], [2.1, 0.29]], "other_bands'_tops_eV": ["1.41", "1.86", "1.86", "1.86 (unfinished)", "1.87 (unfinished)"], "moved_with_spin": false, "rise_in_the_cell's_pressure_from_start_to_top_GPa": 0.44}}, {"cell": 3, "solution_energy_eV": {"r²SCAN": -0.4, "PBEsol": -1.09, "RPBE": -0.39}, "barrier_eV": {"r²SCAN": 0.8, "PBEsol": 0.72, "RPBE": 0.7}, "top_over_the_element_eV": {"r²SCAN": 0.4, "PBEsol": -0.37, "RPBE": 0.31}, "end_over_start_eV": {"r²SCAN": 0.68, "PBEsol": 0.53, "RPBE": 0.56}, "log10_of_the_hop's_rate_per_s": {"100 °C": {"r²SCAN": 2.1, "PBEsol": 3.2, "RPBE": 3.4, "spread": 1.3}, "400 °C": {"r²SCAN": 7.2, "PBEsol": 7.8, "RPBE": 7.9, "spread": 0.7}}, "host_settled_in_another_run_by_eV": {"r²SCAN": 0.33}, "in_r²SCAN": {"start's_distance_from_the_void_Å": 2.9, "at_the_start": {"neighbours": {"N": {"count": 3, "shortest_Å": 2.12, "mean_Å": 2.29}, "Si": {"count": 3, "shortest_Å": 2.5, "mean_Å": 2.62}, "Zr": {"count": 5, "shortest_Å": 2.84, "mean_Å": 3.09}}, "charge_e": 1.1, "volume_Å³": 15.2, "moment_μB": 0.0, "atoms_near": "N -0.98 -1.88 -0.07; N -2.20 0.81 -0.23; N 1.97 -1.33 0.01; Si 0.23 0.37 -2.46; Si 1.57 1.58 1.25; Si 0.34 2.63 -0.94; Zr 0.68 -2.35 -1.45; Zr -2.22 -0.86 -1.62; Zr -1.28 2.16 1.44; Zr 2.63 0.75 -1.26; Si 3.25 -0.75 1.07"}, "host_atoms_displaced_over_1_Å_at_the_start": {"Zr": 3}, "rise_in_the_cell's_pressure_on_insertion_GPa": -0.01, "estimated_change_at_a_relaxed_volume_eV": {"solution_energy": 0.0, "barrier": 0.0}, "at_the_top": {"neighbours": {"N": {"count": 4, "shortest_Å": 2.06, "mean_Å": 2.19}, "Si": {"count": 2, "shortest_Å": 2.62, "mean_Å": 2.91}, "Zr": {"count": 8, "shortest_Å": 2.91, "mean_Å": 3.33}}, "charge_e": 1.67, "volume_Å³": 13.5, "moment_μB": 0.0}, "moving_most_across_the_top": "the guest", "at_the_end": {"neighbours": {"N": {"count": 5, "shortest_Å": 2.07, "mean_Å": 2.13}, "Zr": {"count": 6, "shortest_Å": 2.77, "mean_Å": 3.0}}, "charge_e": 1.76, "volume_Å³": 13.3, "moment_μB": 0.0}, "jump_Å": 2.32, "neighbours_left_behind": 6, "other_atoms_that_moved_over_1_Å": [], "band": [[0.0, 0.0], [0.1, 0.13], [0.5, 0.35], [0.8, 0.28], [1.0, 0.56], [1.4, 0.81], [1.6, 0.62], [1.8, 0.23], [2.1, 0.2], [2.3, 0.64], [2.3, 0.7]], "band's_warnings": ["neb_end_point"], "other_bands'_tops_eV": ["1.11 (unfinished)", "1.85 (unfinished)", "2.25 (unfinished)", "2.81 (unfinished)"], "moved_with_spin": false, "rise_in_the_cell's_pressure_from_start_to_top_GPa": 0.09}}, {"cell": 3, "doubts": ["Some of these results are doubtful; see the notes after them."], "solution_energy_eV": {"r²SCAN": -0.14, "PBEsol": -0.76, "RPBE": -0.03}, "barrier_eV": {"r²SCAN": 1.35, "PBEsol": 1.25, "RPBE": 1.26}, "top_over_the_element_eV": {"r²SCAN": 1.21, "PBEsol": 0.49, "RPBE": 1.23}, "end_over_start_eV": {"r²SCAN": 1.38, "PBEsol": 1.21, "RPBE": 1.24}, "log10_of_the_hop's_rate_per_s": {"100 °C": {"r²SCAN": -5.4, "PBEsol": -3.9, "RPBE": -4.1, "spread": 1.5}, "400 °C": {"r²SCAN": 3.0, "PBEsol": 3.8, "RPBE": 3.7, "spread": 0.8}}, "host_settled_by_eV": {"r²SCAN": 0.39}, "in_r²SCAN": {"start's_distance_from_the_void_Å": 1.2, "at_the_start": {"neighbours": {"N": {"count": 3, "shortest_Å": 1.95, "mean_Å": 1.96}, "Si": {"count": 1, "shortest_Å": 2.54, "mean_Å": 2.54}, "Zr": {"count": 8, "shortest_Å": 3.03, "mean_Å": 3.4}}, "charge_e": 1.81, "volume_Å³": 13.6, "moment_μB": 0.0, "atoms_near": "N 1.02 1.65 0.12; N 1.49 -1.25 -0.26; N -1.57 -0.20 -1.16; Si -0.98 -1.14 2.04; Zr 1.82 -1.47 1.92; N 0.92 0.75 -3.01; Zr -3.21 -0.47 0.32; Zr -0.10 3.22 -0.71; Zr 2.35 1.57 -1.71; Zr -1.87 -2.24 -1.92; Zr -1.27 0.79 -3.17; Zr 1.09 -3.37 -0.50; N 1.57 0.30 3.20"}, "host_atoms_displaced_over_1_Å_at_the_start": {"N": 2, "Si": 1, "Zr": 1}, "rise_in_the_cell's_pressure_on_insertion_GPa": 0.36, "estimated_change_at_a_relaxed_volume_eV": {"solution_energy": 0.01, "barrier": 0.0}, "at_the_top": {"neighbours": {"N": {"count": 3, "shortest_Å": 1.92, "mean_Å": 1.98}, "Si": {"count": 2, "shortest_Å": 2.72, "mean_Å": 2.75}, "Zr": {"count": 5, "shortest_Å": 2.69, "mean_Å": 3.21}}, "charge_e": 1.71, "volume_Å³": 13.9, "moment_μB": 0.3, "cell's_moment_μB": 0.8, "moment's_size_in_each_method_μB": {"r²SCAN": 0.3, "PBEsol": 0.0, "RPBE": 0.0}}, "moving_most_across_the_top": "the guest", "at_the_end": {"neighbours": {"N": {"count": 3, "shortest_Å": 1.93, "mean_Å": 1.99}, "Si": {"count": 2, "shortest_Å": 2.54, "mean_Å": 2.78}, "Zr": {"count": 6, "shortest_Å": 2.68, "mean_Å": 3.27}}, "charge_e": 1.61, "volume_Å³": 13.9, "moment_μB": 0.0}, "jump_Å": 1.91, "neighbours_left_behind": 6, "other_atoms_that_moved_over_1_Å": ["N 1.3"], "band": [[0.0, 0.0], [0.2, 0.19], [0.5, 0.62], [0.9, 1.22], [1.0, 1.04], [1.0, 1.05], [1.3, 1.28], [1.6, 1.38], [1.9, 1.32]], "other_bands'_tops_eV": ["2.29 (unfinished)", "3.28 (unfinished)", "5.62 (unfinished)"], "moved_with_spin": false, "rise_in_the_cell's_pressure_from_start_to_top_GPa": 0.33}, "notes_on_the_results": {"doubts": ["The end lies under 0.05 eV below the top, on the band or in the single points, so the guest may fall straight back.", "The host settled by 0.4 eV around this guest, so its cell is no longer quite the one that other guests met."]}}], "run_times": ["a search for paths on the learned potential PET-MAD-S 1.6 (113 atoms): 3,498 s on 16 vCPUs (AMD EPYC).", "r²SCAN relaxations and elastic bands in our DFT code, for a guest in a void, 16 runs (113 atoms): 20 to 169 s each on one H100.", "searches for saddles and their ends with a learned potential, and not DFT, 7 runs (113 atoms): 107 to 184 s each on one shared H100.", "searches for lower electronic states, and single points in r²SCAN, PBEsol and RPBE, in our DFT code, 9 runs (112 to 113 atoms): 28 to 109 s each on one H100.", "a search for paths on the learned potential PET-MAD-S 1.6, 3 runs (113 atoms): 1,841 to 2,811 s each on 4 vCPUs (AMD EPYC).", "r²SCAN relaxation of an element's crystal in our DFT code (1 atoms): 9 s on 8 vCPUs (AMD EPYC).", "PBEsol relaxation of an element's crystal in our DFT code (1 atoms): 7 s on 8 vCPUs (AMD EPYC).", "RPBE relaxation of an element's crystal in our DFT code (1 atoms): 6 s on 8 vCPUs (AMD EPYC).", "searches for lower electronic states, and single points in r²SCAN, PBEsol and RPBE, in our DFT code, 3 runs (112 atoms): 25 to 44 s each on one H200."]}